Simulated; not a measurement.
{"formula": "MnTiV2O6", "space_group": "P1", "property": "spontaneous polarisation and its reversal", "method": {"name": "r²SCAN+U (U = 1.7 eV on Mn, 1.4 eV on Ti and 1 eV on V), by the Berry phase along a path from a relaxed non-polar structure, at 0 K", "program": "The DFT code, with our own scripts for that structure, the path, the branch and the barrier", "known_error": "In our tests on 22 ferroelectric phases, the polarisation at 0 K was typically 28% from the one measured at finite temperature and usually too high, by half or more in all five with barriers under 5 meV per atom. At worst it was 6.6 times the measured one in SrBi₂Ta₂O₉ and 3.5 times in Sn₂P₂S₆, or 1.9 and 2.3 times other published values, which we took up only after seeing those misses. No measurement tests the barrier or the field."}, "notes": ["The polarisation by this route is the change from the reference, a non-polar structure halfway to the reversed crystal, on the one branch that the Berry phase follows over 10 points of a path from there to the crystal, which are interpolated and not relaxed. It is the charge that this route carries, and one that moves other atoms, or turns whole molecules, can give another size or the opposite sign.", "The components add as vectors along the cell's oblique axes, and so aren't projections.", "The shifts of the crystal's sites run from the reference to the crystal, and are measured from the mean of the O atoms.", "References were sought only in the crystal's primitive cell. An antipolar order that needs a larger cell wasn't tried, and could lie far lower, even below the crystal.", "The remaining notes are on the crystal's structure and ground state.", "In our tests on oxides, the gap in r²SCAN with a U missed measured ones by 0.5 eV on average, and was about as often too wide as too narrow.", "r²SCAN+U can choose the wrong magnetic order, or give one to a crystal that really has none.", "With a U, an order of the d orbitals can distort a crystal far more than it really does."], "caution": "Some of these results are doubtful; see the notes after them.", "values": {"spontaneous_polarisation_μC_per_cm2": null, "switching_barrier_upper_bound_meV_per_atom": 280, "polar_well_depth_upper_bound_meV_per_atom": null, "ideal_switching_field_upper_bound_MV_per_cm": null, "polarisation_by_this_route_μC_per_cm2": 126, "its_components_along_the_axes_μC_per_cm2": {"a": 98.1, "b": -53.1, "c": -148}, "quanta_between_branches_μC_per_cm2": {"a": 77.7, "b": 77.8, "c": 83.4}, "shifts_along_the_polarisation_Å": {"Mn": 0.44, "Ti": 0.32, "V1": 0.19, "V2": 1.78, "O1": 0.12, "O2": -0.13, "O3": -0.13, "O4": 0.13, "O5": 0.15, "O6": -0.14}, "reference_band_gap_eV": 0.98, "reference_energy_above_the_crystal_meV_per_atom": null, "reference_structure": {"space_group": "R-3", "cell": {"a": 5.196, "c": 14.23}, "sites": [["Mn", "3a", 0, 0, 0], ["Ti", "3b", 0, 0, 0.5], ["V", "6c", 0, 0, 0.3069], ["O", "18f", 0.0049, 0.2933, 0.4103]]}}, "structure": {"cell": {"a": 5.09, "b": 5.098, "c": 5.462, "alpha": 89.73, "beta": 62.58, "gamma": 60.58}, "sites": [["Mn", "1a", 0, 0, 0], ["Ti", "1a", 0.9942, 0.5055, 0.5253], ["V", "1a", 0.5825, 0.707, 0.1324], ["V", "1a", 0.5826, 0.203, 0.6313], ["O", "1a", 0.0756, 0.5893, 0.8379], ["O", "1a", 0.0921, 0.7953, 0.3506], ["O", "1a", 0.4466, 0.1263, 0.3555], ["O", "1a", 0.5, 0.9173, 0.8358], ["O", "1a", 0.7552, 0.329, 0.8288], ["O", "1a", 0.7656, 0.4395, 0.3548]], "relaxed_in": "r²SCAN+U (U = 1.7 eV on Mn, 1.4 eV on Ti and 1 eV on V)", "starting_structure": "a calculated one from the Alexandria database"}, "ground_state": {"method": "r²SCAN+U", "program": "dft", "energy_above_hull_meV_per_atom": 29, "magnetic_order": "ferrimagnetic"}, "notes_on_the_results": {"notes": ["Those differ slightly, which adds to the error of any difference between the runs, and can by itself fail a check.", "The polarisation is given as this route's and not as the crystal's, since the crystal nearly has a centre of symmetry but for the order of its elements. The route takes ions to other sites, and the crystal's own distortion may give far less.", "Relaxed with its symmetry held, the reference came out 88.4 meV per atom above the crystal. It is given with its own axes, origin and order of sites.", "The path has a hump, 46% of the way from the crystal to the reference. It may be far smaller or absent on a better path, and another route could be easier. Without the hump, the barrier would be the reference's own height.", "The ideal field, which is too unsure to be given as a value, came out as at most 144 MV/cm, from the path's steepest slope of the energy against the polarisation, with the whole crystal turning over at once. Real crystals switch at far lower fields, by moving the walls between domains, if they don't break down first.", "The path has a gap at every point that was calculated.", "With a U this crystal's electrons have several states, which weren't searched again in the reference. That could therefore lie lower, so its energy, the well's depth and the field aren't given as values. Where a reference slides back into the crystal, it is relaxed again from a symmetric filling of the orbitals, which can leave it tens of meV per atom too high.", "The remaining notes are on the crystal's structure and ground state.", "The crystal's relaxation began in space group R3 with 10 atoms in the primitive cell, and didn't keep that symmetry."]}, "run_times": {"this_property": ["r²SCAN+U relaxation, 2 runs (10 atoms, spin-polarised): 48 s (210 k-points, 11 steps) and 48 s (7×7×7 k-mesh, 2 steps) on 16 vCPUs.", "r²SCAN+U single point with band energies, 2 runs (10 atoms, 7×7×7 k-mesh, spin-polarised): 30 s (bands at 656 k-points) and 34 s (bands at 7 k-points) on 16 vCPUs.", "r²SCAN+U single point with Berry-phase polarisation, 10 runs (10 atoms, 7×7×7 k-mesh, spin-polarised): 90 s to 5.9 min each on 16 vCPUs (Intel Xeon), summing to 26 min.", "r²SCAN+U single point with Berry-phase polarisation, 2 runs (10 atoms, 7×7×7 k-mesh, spin-polarised): 33 to 41 s each on 16 vCPUs.", "r²SCAN+U single point with Berry-phase polarisation, with its SCF unconverged (10 atoms, 7×7×7 k-mesh, spin-polarised): 4.8 min on 16 vCPUs (Intel Xeon).", "Together these used 9.4 vCPU-hours."]}}